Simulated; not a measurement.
{"formula": "Na2UO2(P2O7)", "space_group": "Pna2_1", "property": "point defect", "of": {"defect": "Mn on U's site"}, "method": {"name": "r²SCAN supercell at one k-point, searched from several starting structures in PBEsol, corrected for its size, and set against HSE06's band edges", "program": "VASP 6.6.1, with our DFT code for the band edges and the permittivity, and pydefect 0.10.1 for the correction", "known_error": "Twenty-nine levels of Ti to Cu, nearly all in tetrahedral semiconductors, were 0.2 eV from measured ones on average, but both in gaps of over 3.5 eV were 0.8 too high; formation energies were 0.5 eV off for Schottky and Frenkel pairs, nearly all in halides, and a like calculation of neutral oxygen vacancies was 0.8 eV off."}, "notes": ["Charges from +2 to −3 were calculated, in a supercell of 112 atoms whose images lie 10.7 Å apart. There, at one mean-value k-point, away from Γ, VASP relaxed 34 defect structures with PBEsol, and then, with r²SCAN, the best at each charge that the defect held. A relaxation stops, often at its first step in the second functional, once it is predicted to gain under 4 meV more in the first or 8 meV in the second, and that gain is counted. One that runs out of steps may have up to 50 meV left. The size correction (after Kumagai and Oba) uses a static permittivity of 6.5 to 11.9 by axis.", "The band edges are HSE06's, by our DFT code, 4.3 eV apart. Aligned by the mean electrostatic potential, HSE06's valence-band top lies 0.75 eV below r²SCAN's, and its conduction-band bottom 0.94 eV above r²SCAN's, whose gap is 2.62 eV with the supercell's settings. These values leave out spin–orbit coupling, which narrows the ground state's gap by 0.26 eV. Unless it is said below, a deep level stays put while those edges move, so its depth changes by that edge's shift.", "Only the nearest neighbours are listed, so longer bonds may be left out.", "The remaining notes are on the crystal's structure and ground state.", "Where empty 5f levels set the gap, that in r²SCAN can be far narrower than a hybrid functional's, and we haven't tested it against measurement.", "With spin–orbit coupling a gap in r²SCAN is usually too narrow, so it needn't be nearer the real one than the gap without."], "caution": "Some of these results are doubtful; see the notes after them.", "structure": {"cell": {"a": 13.317, "b": 8.089, "c": 6.976}, "sites": [["Na", "4a", 0.0327, 0.017, 0], ["Na", "4a", 0.1643, 0.265, 0.2672], ["U", "4a", 0.2001, 0.7507, 0.2601], ["P", "4a", 0.0767, 0.3421, 0.7604], ["P", "4a", 0.0972, 0.7113, 0.7601], ["O", "4a", 0.0109, 0.8308, 0.7567], ["O", "4a", 0.0214, 0.7533, 0.2515], ["O", "4a", 0.0437, 0.5314, 0.7764], ["O", "4a", 0.14, 0.2915, 0.9337], ["O", "4a", 0.1447, 0.3164, 0.5882], ["O", "4a", 0.1762, 0.9697, 0.264], ["O", "4a", 0.1613, 0.7121, 0.5798], ["O", "4a", 0.1639, 0.7334, 0.9357], ["O", "4a", 0.2247, 0.5343, 0.2505]], "relaxed_in": "r²SCAN", "starting_structure": "a measured one from the Crystallography Open Database"}, "values": {"stable_charges": null, "transition_levels": null, "formation_energy_with_fermi_level_at_valence_band_top_eV": null, "formation_energy_with_fermi_level_in_mid_gap_eV": null}, "ground_state": {"method": "r²SCAN", "program": "our DFT code", "energy_above_hull_meV_per_atom": 0, "magnetic_order": "none"}, "notes_on_the_results": {"notes": ["The defect's levels aren't settled, since at a charge of −3 a run didn't finish or didn't settle.", "The study goes on without counting those runs of the defect, so none of the numbers below is settled. That leaves no calculated state at a charge of −3, though one there may be stable. It may lie far lower, so any formation energy below may be far too high, and any charge beyond those that were calculated is a guess. As the Fermi level rises through the gap, the defect's charge goes from +2 to +1, then 0, then −1, then −2. (+2/+1) lies 0.47 eV above the valence-band top and 3.84 eV below the conduction-band bottom. (+1/0) lies 0.59 eV above the valence-band top and 3.72 eV below the conduction-band bottom. (0/−1) lies 2.07 eV above the valence-band top and 2.24 eV below the conduction-band bottom. (−1/−2) lies 3.47 eV above the valence-band top and 0.84 eV below the conduction-band bottom. But one of the defect's orbitals is on the border between those that move with their band edge and those that don't, which leaves its level (+2/+1) unsettled.", "At a charge of +1, with two unpaired electrons and 47% of the atoms' spin on one Mn, it has 4 O at 1.57 to 1.78 Å, where U had 2 O at 1.79 Å, and lies 0.7 Å off the site, and one Na atom has moved 0.8 Å away from the defect's site. At a charge of 0, with one unpaired electron and 80% of the atoms' spin on one Mn, it has 4 O at 1.57 to 1.80 Å, where U had 2 O at 1.79 Å, and lies 0.7 Å off the site, and 4 Na atoms have moved 0.9 to 1.1 Å off their sites. At a charge of +2, with one unpaired electron and 46% of the atoms' spin on one Mn and one O, it has 4 O at 1.57 to 1.78 Å, where U had 2 O at 1.79 Å, and lies 0.7 Å off the site, and one Na atom has moved 0.8 Å away from the defect's site. At a charge of −1, with two unpaired electrons and 88% of the atoms' spin on one Mn, it has 4 O at 1.60 to 1.83 Å, where U had 2 O at 1.79 Å, and lies 0.8 Å off the site, and one Na atom has moved 1.2 Å towards the defect's site. At a charge of −2, with three unpaired electrons and 86% of the atoms' spin on one Mn, it has 4 O at 1.64 to 1.99 Å, where U had 2 O at 1.79 Å, and lies 0.6 Å off the site, and one Na atom has moved 1.2 Å towards the defect's site.", "Formation energy, not settled: 3.84 eV with the Fermi level in mid-gap (2.87 eV at the valence-band top and 0.84 eV at the conduction-band bottom), under the conditions of growth that favour the defect most, with chemical potentials, counted from the elements at 0 K, of −3.85 eV for Mn and −10.50 eV for U, in equilibrium with O₂ gas at 1000 K and 1 bar, solid NaPO₃ from the Materials Project, solid Na₃Mn(PO₄)₂ (structure by analogy) and solid NaMn₂O(PO₄)₂ from the Materials Project.", "At a charge of 0 the defect can capture an electron from the conduction-band bottom, which frees 2.24 eV. Its luminescence isn't settled, since its levels aren't, so these numbers are only for information. The atoms then move, by 8.0 amu^½ Å in mass-weighted distance, and give 0.84 eV to phonons, so the emission peaks at 1.40 eV. Of that relaxation, 0.35 eV is the correction for the cell's size, mostly for the ions' polarisation beyond it. The motion and its forces are only those within the cell. By the forces that set off that motion, the phonons' mean energy is 85 meV, and so the Huang–Rhys factor is 9.9. That makes the band 0.63 eV wide at half its height in the cold, and 0.65 eV at 300 K. The two states' parabolas cross 0.59 eV up, which is the classical barrier to capture without light. Any error in HSE06's gap passes into these energies.", "At a charge of −2 and −3 at least one starting structure didn't settle, or rearranged the whole cell, and is left out. Where Mn has a partly filled d or f shell, its levels are less sure, since r²SCAN misplaces such a shell. At a charge of +2 a state with three unpaired electrons lay lowest in PBEsol, but had some of its charge in a band. So the one that was kept, with one unpaired electron, may be an excited state, and that charge more stable than it seems. Much of the conduction-band bottom lies on U, whose 5f levels r²SCAN misplaces, so the defect's levels are less sure than usual.", "The remaining notes are on the crystal's structure and ground state.", "The ground state's band edges weren't searched for again with spin–orbit coupling, so its gap with that may be too wide."]}, "run_times": {"this_property": ["Our DFT code, r²SCAN single point (56 atoms, 18 k-points): 14 s on 16 vCPUs (AMD EPYC).", "Our DFT code, HSE06 single point (56 atoms, 18 k-points): 4.5 min on 32 vCPUs (AMD EPYC).", "Our DFT code, r²SCAN single point with band energies (56 atoms, 32 k-points, bands at 4 k-points): 23 s on 16 vCPUs (AMD EPYC).", "Our DFT code, r²SCAN DFPT Γ-point phonons, permittivity and Born charges with their ground state (56 atoms, 24 k-points, 96-point k-mesh for the field's response in a reduced basis): 2.3 h on 16 vCPUs (AMD EPYC).", "pydefect, finite-size charge corrections, 30 runs: 2 to 5 s each on 4 vCPUs, summing to 76 s.", "Its runs, timed or not, include those on the perfect crystal, and any on an element, but not those behind its hull of competing phases."]}}